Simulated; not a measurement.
{"material": "amorphous SiO₂/largely crystalline HfO₂ with an oxide layer of 75% Ti and 25% Sr", "family": "dipole layers between amorphous silica and largely crystalline hafnia", "design": {"dopant": "Ti", "codopant": "Sr", "share": 25}, "added_cations_1e14_per_cm2": {"Sr": 1.81, "Ti": 5.44}, "method": "Learned potentials made this structure. NEP89 quenched the two films, and PET-MAD relaxed them, and then, with every mass set to 25 u, melted the middle of the stack at 5000 K, held it at 3200 K for 4.5 ps, cooled it to 1400 K in 9 ps and then to 100 K, and relaxed it. r²SCAN in our DFT code at 500 eV (PAW, Γ point, dipole correction) then relaxed it for up to 12 steps, towards 0.12 eV/Å. Atoms tagged 0 stayed where the potentials put them, and those tagged 2 moved as one body. The undoped stacks' and crystalline oxides' values were calculated beforehand in our DFT code, with the same PAW files. A threshold shift is the vacuum step of a blank, which is the same stack with a layer of HfO₂, less this stack's.", "check_against_measurements": {"summary": "This method missed its check against measured shifts twice. At first, against the stack with no layer, only three of La, Al, Y, Mg and Sc had the right sign, where four were asked. The blank was brought in after that, and Ti, Ta, Sr and three lanthanides were tried, the last with Y standing in for them in the melt. Differences between layers were then 0.32 V off (root mean square), where 0.25 was allowed and predicting no change gives 0.44. Against the blank, ten of the 11 shifts were too negative, and two of the three measured as positive weren't reproduced. The most negative shift was about twice the largest reported for it, and for the four new elements with negative measured shifts, differences were no better than predicting none. So the check supports a large change's direction, and not its size. Most measured doses are unknown, and two values are inferred from abstracts. The other elements, and the gap, thickness and energy, are unchecked.", "properties": {"threshold shift": {"bar": "missed, with differences between layers 0.32 V off, where 0.25 was allowed and predicting no change gives 0.44, and two of three measured positive shifts not reproduced", "least_change_taken_as_resolved": "0.75 V"}}}, "limits": "There is no silicon channel, gate metal or fixed charge, and the layer was put at the interface by hand. The potentials have no explicit long-range electrostatics. PET-MAD's energies favour large dipoles more than r²SCAN's do, so it probably exaggerates differences between layers. The slab's free faces can set its gap. The melt's height is fixed by an assumed volume for each oxide, which the added thickness mostly repeats.", "zero_of_the_shifts": "The blank only adds HfO₂ to HfO₂, which should shift nothing, yet its vacuum step lies 0.26 ± 0.05 V from that of the stack with no layer, for an unknown cause. So the zero of these shifts is unsure by about that much, and those from the blank were mostly more negative than the measured ones.", "cells": 128, "threshold_shift_V": {"mean": -0.443, "standard_error": 0.079}, "added_thickness_angstrom": {"mean": 2.456, "standard_error": 0.025}, "slab_gap_r2SCAN_plus_HSE06_opening_eV": {"mean": 4.194, "standard_error": 0.044}, "energy_per_cation_from_crystalline_oxide_eV": {"mean": -0.286, "standard_error": 0.027}, "single_cells_shifts_V": [-0.24, -0.83, -1.12, -1.56, -1.49, 0.38, 0.48, -1.17, -0.77, 0.46, -1.65, -1.43, -0.74, -2.68, 0.71, -1.05, -1.02, -0.39, 2.11, -0.7, -0.3, -2.28, -0.82, -1.02, 0.55, 0.38, -1.74, -0.31, -0.65, -0.85, 1.04, -1.39, -0.46, 0.39, 0.86, -1.24, -1.25, -0.71, -0.11, -0.22, 0.06, 0.57, -0.25, -2.21, -0.32, 0.89, 0.26, 1.77, 0.04, 0.85, 0.65, -0.48, -1.61, -1.33, -1.62, -1.25, -2.12, -0.53, -0.27, -1.61, 0.57, -0.12, 0.71, -0.53, 0.12, 0.98, 1.13, 0.14, -0.9, -0.74, -0.61, 0.09, 2.24, -0.35, -1.01, -0.76, -0.52, 0.16, -0.69, -0.73, -1.56, -0.46, -1.32, -1.73, -0.44, -1.45, -2.01, 0.42, 0.33, -0.47, -0.13, -0.94, -0.09, 1.19, -1.51, 0.72, -1.6, 0.08, -0.82, -1.09, -1.1, -0.92, 1.26, -0.1, -0.44, -0.64, -0.84, 0.05, -0.99, -1.1, -0.17, -0.52, -0.34, -1.59, -0.07, -0.45, -0.29, 0.0, 0.29, 0.27, -0.74, -0.68, -0.05, -1.03, -0.12, -0.67, -0.07, -0.53], "report": "Means over 128 cells, each ± its standard error. Learned potentials melted, quenched and relaxed them, and r²SCAN relaxed their middles further.\nThreshold shift from the blank: −0.44 ± 0.08 V. Single cells scatter by 0.89 V, with quartiles of −1.03, −0.47 and +0.08 V.\nThat is a dipole of −0.16 ± 0.03 D for each added cation, counted positive where the hafnia's side is positive.\nFrom the stack with no layer, the shift would be −0.18 ± 0.08 V. The check against measurements didn't settle which zero is better.\nFormal ionic charges on the same atoms, with no electronic screening, would give −1.36 ± 0.34 V from the blank.\nIn 4 of the cells, HSE06 at fixed atoms moves the shift by −0.06 ± 0.02 V. That isn't included.\nMeasured with Sr alone, in other stacks: the most negative of five caps of unknown dose (Kirsch et al., Applied Physics Letters, 2008), whose shifts were 0.25 to 0.6 V in size (Sivasubramani et al., VLSI Symposium 2007).\nMeasured with Ti alone, in other stacks: about +0.25 V for 1 nm of its oxide (Maeng et al., Applied Physics Letters 96, 082905, 2010).\nSr: effective coordination number 5.4, with Sr–O bonds of 2.55 Å. Of its oxygens, 45% also bind Si and 51% Hf. Its depths have a standard deviation of 1.6 Å.\nTi: effective coordination number 4.4, with Ti–O bonds of 1.87 Å. Of its oxygens, 32% also bind Si and 56% Hf. Its depths have a standard deviation of 1.7 Å.\nAgainst the stack with no layer, Si–O–Si bridges change by −1.5 ± 0.2 a cell, and oxygens on just one Si by +3.1 ± 0.4. Against the blank, whose HfO₂ itself opens about two bridges, they change by +0.6 ± 0.2 and −1.0 ± 0.4.\nThickness added to the stack with no layer: +2.46 ± 0.02 Å. The melt was held 2.41 Å taller, by an assumed 33.2 Å³ for each added cation with its oxygen, so this thickness mostly repeats an input.\nGap of the whole slab: 4.19 ± 0.04 eV, against 5.09 in the blank. It is r²SCAN's mean of 2.94 eV, plus the 1.26 eV that HSE06 adds in 4 of the cells.\nIn r²SCAN the highest filled state lies 94% on O, with 35% in the two unmelted outer layers. In r²SCAN the lowest empty state lies 75% on Ti, 21% on O, with 2% in the two unmelted outer layers. A state's shares are as our DFT code divides it among the atoms, and another division would give other shares.\nEnergy to take in a cation from SrO (space group 225, relaxed in r²SCAN in VASP) and TiO₂ (space group 136, relaxed in r²SCAN in VASP): −0.29 ± 0.03 eV. It includes what the fast quench leaves in the glass.\nr²SCAN's root mean square force on the melted atoms was 0.19 eV/Å before it relaxed them. The largest force left in a cell has a median of 0.10 eV/Å, and is at most 1.37.", "run_times": ["melt and quench of 2 cells with the learned potential PET-MAD, 64 runs (166 atoms): 2,059 to 6,243 s each on 4 vCPUs (AMD EPYC, Intel Xeon).", "r²SCAN relaxation in our DFT code, 128 runs (166 atoms): 95 to 902 s each on 16 vCPUs (AMD EPYC, Intel Xeon).", "HSE06 single point in our DFT code, 4 runs (166 atoms): 474 to 616 s each on 16 vCPUs (AMD EPYC)."]}